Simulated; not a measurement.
{"formula": "PtCuZn2", "space_group": "P4/mmm", "property": "electric field gradients and quadrupole couplings", "method": {"name": "r²SCAN", "program": "dft", "known_error": "These runs use's own PAW data, which differ from the ground state's."}, "notes": ["The gradients are for atoms at rest. Vzz is the tensor's principal value of largest size. A coupling is the size of eQVzz/h, for the isotope's tabulated quadrupole moment Q (Stone, IAEA, INDC(NDS)-0833, 2021).", "Spin–orbit coupling is left out, which can move the gradients at and beside Pt. In our tests it moved some heavy elements' by next to nothing, and Bi's in Bi₂Se₃ by over half.", "We haven't compared a gradient at Pt with measurement, so the known error doesn't cover it."], "caution": "Some of these results are doubtful; see the notes after them.", "values": {"sites": {"Pt": {"Vzz_1e21_V_per_m2": 6.4, "asymmetry": 0.0, "Vzz_axis": "along c"}, "Cu": {"Vzz_1e21_V_per_m2": 4.31, "asymmetry": 0.0, "isotope": "63Cu", "quadrupole_coupling_size_MHz": 22.9, "highest_NQR_line_MHz": 11.5}, "Zn": {"Vzz_1e21_V_per_m2": 4.04, "asymmetry": 0.31, "isotope": "67Zn", "quadrupole_coupling_size_MHz": 11.9, "highest_NQR_line_MHz": 3.51}}}, "structure": {"cell": {"a": 3.835, "c": 3.644}, "sites": [["Pt", "1a", 0, 0, 0], ["Cu", "1c", 0.5, 0.5, 0], ["Zn", "2e", 0, 0.5, 0.5]], "relaxed_in": "r²SCAN", "starting_structure": "a calculated one from the Open Quantum Materials Database"}, "ground_state": {"method": "r²SCAN", "program": "dft", "energy_above_hull_meV_per_atom": 14, "magnetic_order": "none"}, "notes_on_the_results": {"notes": ["At Pt, a coarser mesh of k-points changes the gradient by 5%.", "By Löwdin's projections in the DFT code, Pt's d orbitals hold 9.36 electrons, and dxy + dx²−y² − (dxz + dyz)/2 − dz² is −0.01, with z along the axis of Vzz. These counts move charge from anions to cations, so they compare only between sites with like neighbours, and to about 0.03 electron. A positive imbalance makes Vzz more positive, but uneven p orbitals, which aren't counted, often outweigh it.", "The gradient at Pt is what is left of large parts that cancel.", "At Cu and Zn, a coarser mesh of k-points may change the gradient by up to a quarter, or by 0.04 × 10²¹ V/m² where it is small.", "The remaining notes are on the crystal's structure and ground state.", "The crystal lies 14 meV per atom above another structure of this formula, one from Alexandria in space group I4/mmm."]}, "run_times": {"this_property": ["r²SCAN single point with electric field gradients (4 atoms, 18,522 k-points): 2.0 min on 4 vCPUs (Intel Xeon).", "r²SCAN single point with electric field gradients on a coarser k-mesh as a check (4 atoms, 7,200 k-points): 30 s on 4 vCPUs (Intel Xeon).", "r²SCAN single point (4 atoms, 3,744 k-points): 17 s on 4 vCPUs (AMD EPYC).", "Together these used 11 vCPU-minutes."]}}